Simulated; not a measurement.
{"formula": "YMgNi4", "space_group": "F-43m", "property": "optical response and colour of a metal", "method": {"name": "r²SCAN", "program": "dft", "known_error": "In our tests on 21 metals, its reflectance near 633 nm missed the measured one by 4 percentage points in the median, but by 19 to 28 in copper, TiN and AuAl₂, and in an earlier test by 38 in VN."}, "notes": ["The spectrum is that of independent particles, without local fields or spin–orbit coupling. The free electrons' damping isn't calculated, but taken as 0.1 eV. The transitions between bands are smeared by 0.1 eV, and their lifetimes, which would smooth peaks and dips, are left out.", "A reflectance is a flat surface's at normal incidence, and the colour is that of its mirror reflection in daylight. They and ε are means over polarisations. The film is free-standing and has that mean ε, and the sunlight is AM1.5G. The sphere is far smaller than the wavelength, and a value for a range is a mean over photon energy.", "These are the figures of the magnetic order that is given, and can change much with that order. The plasma energy and colour can be far off if the moments are false.", "The lowest plasmon is taken as the first energy at which ε₁ rises through zero with an ε₂ under 2, or under 5 if that zero is sharp. The strongest peak of energy loss can lie far higher. Over 8 eV ε₁ often grazes zero, so the plasmon can be many eV wide, and another zero could have counted. Its energy hasn't been tested against measurement."], "caution": "The crystal's structure or ground state is in some doubt; see the notes after the results.", "structure": {"cell": {"a": 6.943}, "sites": [["Y", "4a", 0, 0, 0], ["Mg", "4c", 0.25, 0.25, 0.25], ["Ni", "16e", 0.6236, 0.6236, 0.6236]], "relaxed_in": "r²SCAN", "starting_structure": "a calculated one from the Materials Project"}, "values": {"unscreened_plasma_energy_of_free_electrons_eV": 3.58, "lowest_plasmon_eV": 8.67, "interband_onset_eV": null, "reflectance_percent": {"450 nm": 48, "550 nm": 59, "633 nm": 67, "650 nm": 68}, "permittivity_at_633_nm": {"ε1": -11, "ε2": 16}, "interband_ε2": {"0.5 eV": 73, "0.75 eV": 79, "1 eV": 45, "1.25 eV": 36, "1.5 eV": 32, "2 eV": 15, "3 eV": 9.3, "5 eV": 9.1}, "plasmonic_quality_−ε1/ε2_at_633_nm": 0.69, "colour_CIELAB": {"L*": 81, "a*": 2, "b*": 11, "C*": 11}, "sunlight_absorbed_by_an_opaque_piece_percent": 37, "daylight_through_a_10_nm_film_percent": 31, "absorption_of_a_small_sphere_in_water_um2_per_um3": {"400 to 700 nm": 22, "700 to 1350 nm": 4.0}, "mean_interband_ε2_from_800_to_2500_nm": 53}, "ground_state": {"method": "r²SCAN", "program": "dft", "energy_above_hull_meV_per_atom": 0, "magnetic_order": "ferromagnetic", "kind_of_order_is_decided_in_this_method": false}, "notes_on_the_results": {"notes": ["The mean ε₁ first rises through zero at 0.42 eV, but with an ε₂ of 80 that is too damped to count as a plasmon. The lowest zero that is sharp, or has little loss, is the plasmon at 8.67 eV.", "Up to 8 eV, the mean ε₂ of the transitions between bands has local peaks of 80 at 0.6 eV and 12 at 4.5 eV. It is already over 1 at 0.3 eV, the lowest energy that is looked at, so no onset is given. A clear window, in which it stays under 1 just above the plasmon, is looked for only where the plasmon lies under 5 eV.", "Between 0.5 and 5 eV, a small sphere of it in water absorbs with its most prominent peak at 4.03 eV, where its cross-section for each volume is 43 μm² per μm³ and ε is −0.15 + 8.7i. By 5 eV that cross-section has risen further, to 59. The sphere's plasmon needs ε₁ near −3.5 and a small ε₂.", "The remaining notes are on the crystal's structure and ground state.", "The magnetic order is undecided, since the lowest states are too close to rank with confidence. DFT often gives a metal weak moments that the real one lacks, so this one's may not be real."]}, "run_times": {"this_property": ["r²SCAN single point with independent-particle optics (6 atoms, 1,024 k-points, 52 empty bands, spin-polarised): 2.3 min on 4 vCPUs (AMD EPYC)."]}}